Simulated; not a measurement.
{"formula": "Sr2P4O12·6H2O", "space_group": "P-1", "property": "effective masses", "method": {"name": "r²SCAN without spin–orbit coupling or phonons, as the bare bands' conductivity masses, averaged over each edge's carriers at 300 K", "program": "The DFT code and BoltzTraP2 26.3.1", "known_error": "We have no test on bands as narrow as its holes', whose masses depend strongly on the functional, and whose real carriers often hop as small polarons, while in our tests the electrons' masses of 12 semiconductors were 8% off HSE06's."}, "notes": ["A carrier's mass is the harmonic mean over directions.", "The distance to the next band is the least at one k-point, among the states within 0.1 eV of the edge.", "A density-of-states mass gives the effective density of states at 300 K, and can lie under the conductivity mass where a band isn't parabolic.", "Coordinates of k are in the reciprocal axes of the conventional cell.", "The remaining notes are on the crystal's structure and ground state.", "A real form can lie above another if it is made at high pressure or temperature. DFT can also misrank two forms, as r²SCAN puts rutile above anatase, and hcp Co above bcc.", "The gap in r²SCAN is typically 20 to 30% too narrow, by our tests."], "caution": "The crystal's structure or ground state is in some doubt; see the notes after the results.", "structure": {"cell": {"a": 6.619, "b": 7.335, "c": 8.575, "alpha": 102.09, "beta": 109.91, "gamma": 95.34}, "sites": [["Sr", "2i", 0.096, 0.254, 0.1912], ["H", "2i", 0.2308, 0.5107, 0.7409], ["H", "2i", 0.2518, 0.4664, 0.913], ["H", "2i", 0.3411, 0.3264, 0.5716], ["H", "2i", 0.2824, 0.1441, 0.8973], ["H", "2i", 0.3432, 0.5317, 0.5556], ["H", "2i", 0.4772, 0.2958, 0.0415], ["P", "2i", 0.2593, 0.8037, 0.2608], ["P", "2i", 0.3435, 0.9077, 0.6263], ["O", "2i", 0.1393, 0.8974, 0.1274], ["O", "2i", 0.195, 0.9169, 0.7227], ["O", "2i", 0.2018, 0.8875, 0.4274], ["O", "2i", 0.2426, 0.5713, 0.8577], ["O", "2i", 0.2442, 0.4127, 0.5332], ["O", "2i", 0.2354, 0.5951, 0.2239], ["O", "2i", 0.3177, 0.2591, 0.9897], ["O", "2i", 0.4813, 0.1193, 0.6759], ["O", "2i", 0.4946, 0.7677, 0.6383]], "relaxed_in": "r²SCAN", "starting_structure": "a measured one from the Crystallography Open Database"}, "values": {"electron_mass_mₑ": 0.52, "electron_masses_by_direction_mₑ": {"at 23° from the normal to the ac plane": 0.51, "at 13° from [01−1]": 0.52, "at 15° from a": 0.53}, "electron_density_of_states_mass_mₑ": 0.52, "effective_density_of_conduction_states_at_300_K_per_cm3": 9.3e+18, "conduction_bottom_at": "Γ", "distance_to_the_next_conduction_band_eV": 2.04, "hole_mass_mₑ": 10, "hole_masses_by_direction_mₑ": {"at 14° from [1−10]": 6.5, "at 5° from c": 9.8, "at 22° from [110]": 29}, "hole_density_of_states_mass_mₑ": 7.7, "effective_density_of_valence_states_at_300_K_per_cm3": 5.4e+20, "valence_top_at": "zone-boundary point k = (0.5, −0.5, 0)", "distance_to_the_next_valence_band_eV": 0.01}, "ground_state": {"method": "r²SCAN", "program": "dft", "energy_above_hull_meV_per_atom": 25, "magnetic_order": "none"}, "notes_on_the_results": {"notes": ["The remaining notes are on the crystal's structure and ground state.", "The crystal lies 25 meV per atom above another structure of this formula, one built by analogy with a form of CaH₆P₂O₉, in space group P-1 too but with its atoms arranged differently."]}, "run_times": {"this_property": ["r²SCAN single point with band energies, 5 runs (36 atoms, 36 k-points): from 19 s (bands at 74 k-points) to 33 s (bands at 320 k-points) on 16 vCPUs (AMD EPYC), summing to 2.1 min.", "BoltzTraP2, band interpolation and Boltzmann transport (36 atoms, 7 bands, 591 irreducible k-points): 8 s on 4 vCPUs (AMD EPYC).", "Together these used 34 vCPU-minutes."]}}